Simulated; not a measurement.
{"formula": "YVOSe2", "space_group": "C2/m", "property": "surface energy and work function", "of": {"face": "(1 0 0)", "terminations": ["O, with Y at 0.70 Å beneath it as cut", "Se, with Se at 1.02 Å and 2 V at 1.70 Å beneath it as cut"]}, "method": {"name": "r²SCAN on a slab", "program": "dft", "known_error": "In our r²SCAN tests on four faces of Fe and Ni, work functions were 0.25 to 1.0 eV too low, and Fe's mean surface energy matched measurement; other magnets' are untested."}, "notes": ["The slab was started in the crystal's magnetic order, and no other was tried at the face.", "The surface stress is rough: in our test on one face of a metal, it went from 0.8 to 1.9 N/m with the mesh and the thickness.", "The moments are sizes, for each element's outermost atoms, however deep those lie. Each is within a sphere whose radius is about 0.4 of its atom's shortest bond, so a change in that bond at the face changes the value by that alone.", "The cut breaks 16.0 Y–Se (2.99 to 3.29 Å) and 3.2 V–O (2.00 Å) bonds per nm², for the two new faces together.", "The slab's two sides differ, so its energy and stress are their means, and any pair of numbers is in the order of the terminations.", "The slab is bare and stoichiometric. A learned potential (PET-OMat) chose its cut and starting positions, from which r²SCAN relaxed it, with its middle held. A reconstruction may have been missed, and no other thickness was tried.", "The remaining notes are on the crystal's structure and ground state.", "r²SCAN can give a metal moments that are too large, or that the real one lacks, and can choose the wrong order."], "caution": "The crystal's structure or ground state is in some doubt; see the notes after the results.", "values": {"mean_surface_energy_J_per_m2": 0.81, "work_function_eV": [2.95, 5.25], "mean_tensile_surface_stress_averaged_over_directions_N_per_m": 0.4, "outer_atoms_move_out_from_slab_middle_A": [{"O": -0.24}, {"Se": 0.08}], "moment_within_spheres_of_topmost_atoms_μB": [{"V": {"least": 1.76, "greatest": 2.23}}, {"V": 1.46}], "their_moment_within_spheres_in_the_crystal_μB": [{"V": {"least": 1.54, "greatest": 1.84}}, {"V": {"least": 1.54, "greatest": 1.84}}]}, "structure": {"cell": {"a": 11.596, "b": 3.681, "c": 8.471, "beta": 93.58}, "sites": [["Y", "4i", 0.2261, 0, 0.3177], ["V", "2a", 0, 0, 0], ["V", "2d", 0, 0.5, 0.5], ["O", "4i", 0.3347, 0, 0.5562], ["Se", "4i", 0.058, 0, 0.7059], ["Se", "4i", 0.3535, 0, 0.9452]], "relaxed_in": "r²SCAN", "starting_structure": "a guess, made by putting other elements into another crystal's structure, and relaxing or resizing it with learned potentials", "slab": {"atoms": 40, "thickness_A": 11.6, "surface_cell": {"a": 3.68, "b": 16.94, "gamma": 90.0}}}, "ground_state": {"method": "r²SCAN", "program": "dft", "energy_above_hull_meV_per_atom": 62, "magnetic_order": "ferromagnetic", "kind_of_order_is_decided_in_this_method": false}, "notes_on_the_results": {"notes": ["Relaxing doubles the face's cell.", "The remaining notes are on the crystal's structure and ground state.", "The magnetic order is undecided, since the lowest states are too close to rank with confidence.", "The ground state's bands, in r²SCAN, touch or overlap only slightly, and that functional can close a real gap."]}, "run_times": {"this_property": ["The learned potential PET-OMat, first guess at the structure, which DFT may not use (10 atoms): 8 s on 4 vCPUs (Intel Xeon).", "The learned potential PET-OMat, screening and relaxations of candidate slabs, 3 runs (at most 96 atoms): from 44 s (1 face) to 6.1 min (16 faces) on 16 vCPUs (AMD EPYC), summing to 7.6 min.", "r²SCAN relaxation in a fixed cell, 4 runs (spin-polarised, cell with vacuum): from 4.3 min (40 atoms, 40 k-points, 7 steps) to 7.4 min (40 atoms, 30 k-points, 6 steps) on 16 vCPUs (AMD EPYC), summing to 25 min.", "r²SCAN single point, 8 runs (spin-polarised): from 1.8 min (20 atoms, 600 k-points) to 10 min (60 atoms, 48 k-points, cell with vacuum) on 16 vCPUs, summing to 43 min.", "Together these used 20 vCPU-hours.", "These runs were for 4 cuts of its faces together."]}}